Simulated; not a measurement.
{"formula": "K(H2S)(SH)", "space_group": "Cmc2_1", "property": "effective masses", "method": {"name": "r²SCAN+rVV10 without spin–orbit coupling or phonons, as the bare bands' conductivity masses, averaged over each edge's carriers at 300 K", "program": "The DFT code and BoltzTraP2 26.3.1", "known_error": "We have no test on bands as narrow as its holes', whose masses depend strongly on the functional, and whose real carriers often hop as small polarons, while in our tests the electrons' masses of 12 semiconductors were 8% off HSE06's."}, "notes": ["The layers lie in the ac plane.", "A carrier's mass is the harmonic mean over directions.", "The distance to the next band is the least at one k-point, among the states within 0.1 eV of the edge.", "Values are capped at 50 mₑ. A heavier mass is only rough, and the interpolation's noise can make it far too light.", "The remaining notes are on the crystal's structure and ground state.", "The gap in r²SCAN+rVV10 is typically 20 to 30% too narrow, by our tests."], "caution": "The crystal's structure or ground state is in some doubt; see the notes after the results.", "values": {"electron_mass_mₑ": 0.92, "electron_masses_by_direction_mₑ": {"along a": 0.61, "along b": 1.1, "along c": 1.4}, "electron_mass_within_layers_mₑ": 0.85, "electron_density_of_states_mass_mₑ": 2.5, "effective_density_of_conduction_states_at_300_K_per_cm3": 1e+20, "conduction_bottom_at": "Γ", "distance_to_the_next_conduction_band_eV": 0.0, "hole_mass_mₑ": 3.2, "hole_masses_by_direction_mₑ": {"along c": 1.7, "along a": 3.2, "along b": "over 50"}, "hole_mass_within_layers_mₑ": 2.2, "hole_density_of_states_mass_mₑ": 4.1, "effective_density_of_valence_states_at_300_K_per_cm3": 2.1e+20, "valence_top_at": "Γ", "distance_to_the_next_valence_band_eV": 0.1}, "structure": {"cell": {"a": 5.821, "b": 12.143, "c": 5.707}, "sites": [["K", "4a", 0, 0.2361, 0], ["H", "4a", 0, 0.4681, 0.3401], ["H", "8b", 0.1699, 0.0143, 0.5262], ["S", "4a", 0, 0.0911, 0.5086], ["S", "4a", 0, 0.3808, 0.4875]], "relaxed_in": "r²SCAN+rVV10", "starting_structure": "a calculated one, made by putting other elements into a structure from the Materials Project or the Crystallography Open Database and relaxing it with the learned potential PET-OMat"}, "ground_state": {"method": "r²SCAN+rVV10", "program": "dft", "energy_above_hull_meV_per_atom": 28, "magnetic_order": "none"}, "notes_on_the_results": {"notes": ["Holes, whose edge lies at Γ: 1.66 mₑ along c, 3.17 along a and 51 along b, with a harmonic mean of 3.19. Within the layers the mass runs from 1.66 mₑ along c to 3.17 along a, with a harmonic mean of 2.17. Their density-of-states mass, with all bands and valleys, is 4.09 mₑ. At the edge's own wavevector, the next band lies 0.21 eV lower. Among the states within 0.1 eV of the edge, that vertical distance falls to about 0.10 eV.", "The remaining notes are on the crystal's structure and ground state.", "The crystal's relaxation moved far from the starting structure."]}, "run_times": {"this_property": ["r²SCAN+rVV10 single point with band energies, 6 runs (12 atoms, 48 k-points): from 11 s (bands at 58 k-points) to 20 s (bands at 320 k-points) on 16 vCPUs (Intel Xeon), summing to 92 s.", "BoltzTraP2, band interpolation and Boltzmann transport (12 atoms, 6 bands, 680 irreducible k-points): 19 s on 4 vCPUs (AMD EPYC).", "Together these used 26 vCPU-minutes."]}}